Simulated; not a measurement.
{"formula": "Rb5O2Cl", "space_group": "I4/mcm", "property": "refractive index and optical absorption", "method": {"name": "r²SCAN+rVV10 by independent particles, moved to HSE06's gap, without excitons, local fields, phonons or spin–orbit coupling", "program": "dft", "known_error": "In our tests on 54 crystals with direct gaps over 1.2 eV, it missed the refractive index measured below the gap by 3% on average, while Abbe numbers were about a quarter too high, and absorption near the edge was often only half the measured."}, "notes": ["The onsets share the error of HSE06's gap. In our tests on 150 semiconductors to which it gave 1 to 4 eV, HSE06 missed the measured gap by 0.3 eV on average, and was up to about 1 eV too narrow in ionic ones.", "The remaining notes are on the crystal's structure and ground state.", "The gap in r²SCAN+rVV10 is typically 20 to 30% too narrow, by our tests."], "values": {"refractive_index_at_long_wavelengths": 1.78, "electronic_permittivity": 3.17, "refractive_index_at_589_nm": 1.88, "refractive_index_at_589_nm_by_polarisation": {"across c": 1.85, "along c": 1.92}, "birefringence_at_long_wavelengths": 0.061, "birefringence_at_589_nm": 0.072, "abbe_number": null, "onset_of_direct_absorption_at_1_per_μm_eV": 2.52, "onset_above_band_gap_eV": 0.13, "onset_of_direct_absorption_at_10_per_μm_eV": 3.42, "direct_absorption_at_589_nm_per_μm": 0, "efficiency_of_an_ideal_solar_cell_0.5_μm_thick_by_direct_absorption_percent": 12.0}, "structure": {"cell": {"a": 7.873, "c": 13.577}, "sites": [["Rb", "4c", 0, 0, 0], ["Rb", "16l", 0.147, 0.647, 0.1199], ["O", "8h", 0.3374, 0.8374, 0], ["Cl", "4a", 0, 0, 0.25]], "relaxed_in": "r²SCAN+rVV10", "starting_structure": "a calculated one, made by putting other elements into a structure from the Materials Project or the Crystallography Open Database and relaxing it with the learned potential PET-OMat"}, "ground_state": {"method": "r²SCAN+rVV10", "program": "dft", "energy_above_hull_meV_per_atom": 13, "magnetic_order": "none"}, "notes_on_the_results": {"notes": ["Every transition is moved up by 0.85 eV, which makes the least direct gap 2.39 eV, as in HSE06. That is also its band gap.", "The transition across r²SCAN+rVV10's least direct gap, at Γ, is weak: its Kane energy 2|p|²/m is 0.30 eV, as a mean over polarisations (0.45 across c and 0.00 along c). That is summed over the 2 transitions within about 0.03 eV of the lowest. No transition at that point up to 3.0 eV higher has a mean Kane energy of 1 eV.", "Some polarisation reaches 1 per μm at 2.48 eV, and at 2.95 eV all of them do, a spread of 0.46 eV. By axis, it is first reached at 2.48 eV across c and 2.95 eV along c.", "Up to 9 eV, the mean ε₂, smoothed by 0.1 eV, has peaks of 2.2 at 3.8 eV, 1.6 at 5.5 eV and 2.0 at 6.9 eV.", "The mean index rises by 0.1499 from 656 to 486 nm, for an Abbe number of 5.8, which doesn't count, since the crystal absorbs at or near those wavelengths.", "Sunlight (AM1.5G) offers 7.6 mA/cm² above the band gap of 2.39 eV, of which a film 500 nm thick on a mirror, with no reflection at its front, absorbs 6.3. With only the radiative loss of a perfect absorber with that gap, a film's efficiency would be 12.0%."]}, "run_times": {"this_property": ["HSE06 single point with band energies (16 atoms, 3×3×3 k-mesh, bands at 5 k-points): 20 s on 16 vCPUs (Intel Xeon).", "r²SCAN+rVV10 single point with independent-particle optics (16 atoms, 36 k-points, 18-point k-mesh for the optics, 140 bands, k·p interpolation between the k-points): 69 s on 4 vCPUs (Intel Xeon).", "r²SCAN+rVV10 single point with independent-particle optics (16 atoms, 36 k-points, 1 k-point for the optics, 29 empty bands): 47 s on 4 vCPUs (Intel Xeon).", "Together these used 13 vCPU-minutes."]}}